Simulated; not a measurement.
{"formula": "Hf4FeSi", "space_group": "P4/mcc", "property": "magnetic ground state among collinear orders", "method": {"name": "r²SCAN", "program": "dft", "known_error": "On metals of V to Ni other than oxides and halides in our tests, it told rightly whether a magnet has a net moment or is an antiferromagnet in 82 of 96, made strong magnets' net moments 14% too large on average, and gave moments to 13 of 22 that have no magnetic order. Its competing phases and elements may have used any of our builds. Put on one zero, their energies agreed within 0.13 meV per atom in nine of ten, but about one magnetic run in fifty ended in another state."}, "notes": ["The moments are spins alone, and a site's is that within a sphere whose radius is about 0.4 of its atom's shortest bond.", "The values with spin–orbit coupling rest on a further run, with no atom moved and the spins started along c. All the others leave it out.", "Moments that are too large can reverse the polarisation's sign, as they do in iron.", "r²SCAN puts the magnetic metals Cr, Fe and Co too low in energy beside many of their compounds, so one that has been made can seem unstable, most of all where that element is among its competing phases.", "In our tests r²SCAN made most magnetic metals' net moments too large, a few by over half. A weak moment can be several times too large, and even a large one may not be real."], "caution": "Some of these results are doubtful; see the notes after them.", "values": {"magnetic_order": "ferromagnetic", "kind_of_order_is_decided_in_this_method": true, "net_moment_μB_per_formula_unit": 0.86, "magnetisation_T": 0.09, "site_moments_μB": {"Hf": -0.15, "Fe": 2.1}, "spin_polarisation_at_fermi_level_percent": -10, "with_spin_orbit": {"sizes_of_spin_moments_μB": {"Fe": 2.08}, "net_spin_moment_μB_per_formula_unit": 0.9}, "without_it_on_the_same_k_points": {"sizes_of_spin_moments_μB": {"Fe": 2.1}, "net_spin_moment_μB_per_formula_unit": 0.87}, "list_of_orders": [{"order": "parallel spins", "energy_meV_per_magnetic_atom": 0}, {"order": "spins opposed in none of the Fe–Fe pairs at 2.59 Å and 1/4 at 6.54 Å", "energy_meV_per_magnetic_atom": 22}, {"order": "spins opposed in none of the Fe–Fe pairs at 2.59 Å and half at 6.54 Å", "energy_meV_per_magnetic_atom": 39}, {"order": "spins opposed in none of the Fe–Fe pairs at 2.59 Å and all at 6.54 Å", "energy_meV_per_magnetic_atom": 41}, {"order": "spins opposed in all of the Fe–Fe pairs at 2.59 Å and all at 6.54 Å", "energy_meV_per_magnetic_atom": 215}]}, "structure": {"cell": {"a": 6.538, "c": 5.181}, "sites": [["Hf", "8m", 0.1566, 0.3363, 0], ["Fe", "2a", 0, 0, 0.25], ["Si", "2c", 0.5, 0.5, 0.25]], "relaxed_in": "r²SCAN", "starting_structure": "a calculated one from the Alexandria database"}, "ground_state": {"method": "r²SCAN", "program": "dft", "energy_above_hull_meV_per_atom": 84}, "notes_on_the_results": {"notes": ["By their coarse meshes of k-points, the list's energies can be several meV off.", "The polarisation is averaged over about 0.1 eV, and is negative since it favours the minority spin.", "This is the lowest state found from 16 collinear starts. The list's distances and energies, per Fe, are from rougher runs with fewer k-points, on the structure relaxed from parallel spins. With the two compared states relaxed and with the full k-points, the best other state of short period (spins opposed in none of the pairs at 2.59 Å and all at 6.54 Å) lies 33 meV per Fe higher. An order that turns over less often, as with two layers up and two down, or unevenly, as with one spin in four, lies closer to parallel spins, at +22 meV per Fe with the full k-points, but isn't counted as the best other state. The list leaves out further states, from +146 up."]}}